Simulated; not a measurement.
{"formula": "Pd6Au5As", "space_group": "Immm", "property": "orbital make-up of the electronic states", "method": {"name": "r²SCAN, with Löwdin's projections of the states", "program": "our DFT code", "known_error": "In our tests on 61 crystals, our DFT code and VASP agreed within 0.05 eV on a centre and 1 point on a share nine times in ten, but another choice of orbitals often changes a share by 10 to 60% of itself, and typically moves a centre by 0.1 eV, or by 0.3 for an early metal's d and 0.7 for a metal's p."}, "notes": ["Our DFT code projects the states on free atoms' orbitals, made orthogonal by Löwdin's method, and our own script averages over energy, so counts and shares are approximate.", "A shell's centre is the mean energy of the middle 80% of its filled states, over all its element's atoms, and its marks are the means around their 10% and 90% points. Its count includes its share of the bonds, so a formally empty shell has one too.", "Energies are from the Fermi level, and states are counted down to −12 eV, or −17 for As 4s and As 4p. A shell may have gaps between its marks, so its centre is a mean and needn't be a level. Weight in a distant band can pull a mark far out, and the centre too.", "Densities of states are of both spins, and are converged to about 5%, except beside narrow peaks and in dips. Those at the Fermi level are averaged over about 0.1 eV, so beside a steep edge they take in its tail.", "The rest of the states lies in shells that aren't named, such as most elements' outer s, or in no orbital, as between the atoms. Most metals' empty p shells aren't projected on, so their neighbours' counts and shares take in part of that weight.", "These states are calculated without spin–orbit coupling, which would split Au 5d."], "structure": {"cell": {"a": 4.359, "b": 7.034, "c": 12.641}, "sites": [["Pd", "4g", 0, 0.2943, 0], ["Pd", "8l", 0, 0.2212, 0.3477], ["Au", "2b", 0, 0.5, 0.5], ["Au", "4i", 0, 0, 0.1538], ["Au", "4j", 0.5, 0, 0.3021], ["As", "2c", 0.5, 0.5, 0]], "relaxed_in": "r²SCAN", "starting_structure": "a calculated one from the Alexandria database"}, "values": {"filled_shells": {"Pd 4d": {"electrons_per_atom": 9.3, "centre_eV": -2.64, "lower_mark_eV": -5.2, "upper_mark_eV": -1.0}, "Au 5d": {"electrons_per_atom": 9.7, "centre_eV": -3.98, "lower_mark_eV": -5.6, "upper_mark_eV": -1.6}, "As 4s": {"electrons_per_atom": 1.6, "centre_eV": -12.15, "lower_mark_eV": -12.8, "upper_mark_eV": -4.3}, "As 4p": {"electrons_per_atom": 3.3, "centre_eV": -5.14, "lower_mark_eV": -6.8, "upper_mark_eV": -1.4}}, "states_at_the_fermi_level_per_eV_per_atom": 0.28, "mean_states_per_eV_per_atom_in_ranges_from_the_fermi_level": {"−1.5 to 0 eV": 1.1, "−0.3 to 0 eV": 0.3, "0 to 0.3 eV": 0.29, "0 to 1.5 eV": 0.32}, "shares_at_the_fermi_level_percent": {"Pd 4d": 44, "Au 5d": 13, "As 4p": 13, "As 4s": 2, "the rest": 27}, "states_at_the_fermi_level_per_eV_per_atom_of_its_element": {"Pd 4d": 0.25, "Au 5d": 0.091, "As 4s": 0.073, "As 4p": 0.43}}, "ground_state": {"method": "r²SCAN", "program": "our DFT code", "energy_above_hull_meV_per_atom": 3, "magnetic_order": "none"}, "notes_on_the_results": {"notes": ["Within 1.5 eV of the Fermi level the density of states, per eV and atom and averaged over about 0.1 eV, is highest (2.25) at the lower end of that range. Within 1.5 eV of the Fermi level it is lowest (0.24) at the upper end of that range."]}, "run_times": {"this_property": ["Our DFT code, r²SCAN single point with density of states (12 atoms, 9×9×9 k-mesh, 16×16×16 k-mesh for the density of states): 77 s on 16 vCPUs (AMD EPYC)."]}}